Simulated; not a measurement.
{"formula": "Pd4S", "space_group": "P-42_1c", "property": "thermal expansion", "method": {"name": "the quasi-harmonic approximation to first order (Grüneisen's relation), by finite displacements in r²SCAN", "program": "The DFT code for the forces and stresses, with our own scripts for the phonons and their sums", "known_error": "In our test of r²SCAN on 24 metals, mostly elements, the mean coefficient near 300 K was typically 10% from the measured one, and nine in ten were within 27%, while along an axis r²SCAN and PBEsol differed by up to 7 × 10⁻⁶/K in seven metals, and by 17 in a layered one."}, "notes": ["The phonons are frozen waves at one special wavevector, in a supercell of 40 atoms, with the crystal pulled and pushed by up to 0.8%.", "The modes and the stiffness are kept as at 0 K, so above 300 K a real crystal's coefficient usually rises further than these do.", "The full quasi-harmonic approximation, which lets the crystal soften as it swells, is no surer than the first order. Here the full approximation takes each frequency as a straight line in the strain. In our test on seven cubic crystals, a fifth to a third of its rise over the first-order value came from that simplification.", "In our test, a finer set of wavevectors typically moved the Grüneisen parameter of a group of modes by under 0.1, but by up to 0.4, and its mean frequency by up to 6%.", "The listed modes are at the volume of 0 K, and their Grüneisen parameters are for pressure from all sides. A single mode's is less sure than a group's, above all at a low frequency.", "In a metal the axes are much less sure than their mean.", "Left out are defects, melting and other changes of phase, and any anharmonicity beyond the modes' shift with strain.", "A mean coefficient is over the directions, and at one temperature unless a range is named. The bulk moduli are Reuss's bound. Those at 0 and 300 K are the static lattice's at those temperatures' volumes, so they have only the softening that comes from swelling. The modes are grouped by frequency, and their Grüneisen parameters are weighted by heat capacity. Those, the thermal pressures and any compliances are at the volume of 0 K with zero-point motion, and the mean coefficient is the thermal pressure over three times the modulus there.", "Wavevectors q are in the reciprocal axes of the conventional cell."], "caution": "Some of these results are doubtful; see the notes after them.", "structure": {"cell": {"a": 5.15, "c": 5.617}, "sites": [["Pd", "8e", 0.1488, 0.2676, 0.3421], ["S", "2a", 0, 0, 0]], "relaxed_in": "r²SCAN", "starting_structure": "a calculated one from the Materials Project"}, "values": {"mean_linear_expansion_at_300_K_1e-6_per_K": 15.7, "expansion_by_axis_at_300_K_1e-6_per_K": {"a": 12.5, "b": 12.5, "c": 22}, "thermal_pressure_by_axis_at_300_K_MPa_per_K": {"a": 7.0, "b": 7.0, "c": 7.4}, "compliances_at_0_K_per_TPa": {"S11 + S12": 5.82, "S13": -3.83, "S33": 10.3}, "mean_linear_expansion_by_temperature_1e-6_per_K": {"100 K": 11.8, "200 K": 14.9, "300 K": 15.7, "400 K": 16.0, "500 K": 16.2, "700 K": 16.4, "1000 K": null, "1300 K": null}, "mean_linear_expansion_from_300_to_1000_K_1e-6_per_K": null, "fully_quasi_harmonic_expansion_at_300_K_1e-6_per_K": 18.0, "electrons_part_of_expansion_1e-6_per_K": 0.1, "mean_gruneisen_parameter_at_300_K": 2.67, "mean_frequency_by_third_of_the_modes_cm-1": {"lowest": 77, "middle": 131, "highest": 232}, "gruneisen_parameter_by_third_of_the_modes": {"lowest": 2.9, "middle": 2.8, "highest": 2.3}, "part_of_mean_expansion_by_third_of_the_modes_1e-6_per_K": {"lowest": 5.8, "middle": 5.5, "highest": 4.3}, "thermal_pressure_at_300_K_MPa_per_K": 7.1, "zero_point_swelling_percent_of_volume": 0.48, "volume_at_300_K_Å3_per_atom": 15.13, "density_at_300_K_g_per_cm3": 10.05, "static_bulk_modulus_GPa": 156, "bulk_modulus_at_0_K_GPa": 152, "bulk_modulus_at_300_K_GPa": 143, "heat_capacity_at_constant_pressure_at_300_K_J_per_K_mol_atoms": 25.0, "specific_heat_at_300_K_J_per_g_K": 0.273, "electrons_part_of_heat_capacity_J_per_K_mol_atoms": 0.4, "calculated_wavevectors": [{"at": "q = (1/2, 0, 1/4)", "modes_as_cm-1_and_gruneisen_parameter": [[60, 3.2], [60, 3.2], [68, 2.9], [68, 2.9], [77, 2.5], [77, 2.5], [85, 3.1], [85, 3.1], [97, 2.9], [97, 2.9], [112, 2.6], [112, 2.6], [124, 3.0], [124, 3.0], [126, 3.2], [126, 3.2], [144, 2.6], [144, 2.6], [147, 2.6], [147, 2.6], [165, 2.7], [165, 2.7], [175, 2.67], [175, 2.67], [238, 2.86], [238, 2.86], [283, 1.66], [283, 1.66], [298, 1.66], [298, 1.66]]}]}, "measured": ["Measured: density 10.27 g/cm³ (single crystal, 298 K).", "Measured: heat capacity 27.476 cal/(mol K) (298 K).", "Measured: heat capacity 120 J/(mol K) (298.15 K, adiabatic calorimetry)."], "ground_state": {"method": "r²SCAN", "program": "dft", "energy_above_hull_meV_per_atom": 0, "magnetic_order": "none"}, "notes_on_the_results": {"notes": ["The wavevectors were chosen by the learned potentials PET-OMAD and PET-MAD, which give 13.7 and 16.9 × 10⁻⁶/K for the mean coefficient at 300 K, on structures that the potentials relaxed and DFT didn't. To judge by them, this set may miss the mean coefficient by 0.5 × 10⁻⁶/K, and an axis by 2.3.", "By 1000 K its length along an axis has changed by over 1.7%, beyond which this first-order theory isn't trusted. At face value, and if the crystal stays solid, its mean coefficients in 10⁻⁶/K are 16.6 at 1000 K, 16.8 at 1300 K and an average of 16.3 from 300 to 1000 K, none of which is counted as a result.", "No mode at these wavevectors has a negative Grüneisen parameter.", "In DFT the crystal has no imaginary mode at the wavevectors that were calculated for these numbers, near the volume that zero-point motion gives it. The electrons are smeared by 0.25 eV, which can hide an instability that comes from states near the Fermi level. The crystal is stable throughout the zone in the learned potentials PET-OMAD, PET-MAD and PET-OMat, on structures that the potentials relaxed and DFT didn't.", "A separate calculation of its harmonic spectrum, by frozen waves, found no imaginary mode at its own wavevectors."]}, "run_times": {"this_property": ["The learned potential PET-OMAD, relaxation, and quasi-harmonic phonons in supercells (10-atom unit cell): 94 s on 4 vCPUs (AMD EPYC).", "The learned potential PET-MAD, relaxation, and quasi-harmonic phonons in supercells (10-atom unit cell): 2.6 min on 4 vCPUs (AMD EPYC).", "The learned potential PET-OMat, relaxation, and quasi-harmonic phonons in supercells (10-atom unit cell): 96 s on 4 vCPUs (AMD EPYC).", "r²SCAN single point, 16 runs (10 atoms, 392 k-points): 23 to 41 s each on 4 vCPUs (AMD EPYC), summing to 8.3 min.", "r²SCAN single point, 32 runs (40 atoms, 60 k-points): 54 to 82 s each on 16 vCPUs (AMD EPYC), summing to 35 min.", "Together these used 10 vCPU-hours."]}}